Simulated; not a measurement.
{"formula": "CsTlGeOS2", "space_group": "C2/m", "property": "relaxed structure and formation energy", "method": {"name": "r²SCAN+rVV10", "program": "our DFT code"}, "notes": ["The values with spin–orbit coupling rest on a further run, with no atom moved. All the others leave it out. In our tests on six compounds, our DFT code and VASP differed by 0.01 eV per atom on average in the coupling's effect on the formation energy.", "The hull is built from a list of measured and predicted phases of these elements, in the same method. Most of those were relaxed by a learned potential and then loosely by DFT, which in a few left the potential's cell as it was.", "Without spin–orbit coupling, which lowers free atoms of Tl, Pb, Bi and Po, the cohesive energy is too high.", "A label such as S1 counts that element's sites, in the structure's order.", "Our list of phases has no other structure of this formula, so none was compared.", "The gap in r²SCAN+rVV10 is typically 20 to 30% too narrow, by our tests.", "With spin–orbit coupling a gap in r²SCAN+rVV10 is usually too narrow, so it needn't be nearer the real one than the gap without."], "values": {"formation_energy_eV_per_atom": -1.141, "energy_above_hull_meV_per_atom": 21, "cohesive_energy_eV_per_atom": 3.84, "band_gap_eV": 2.9, "gap_is_direct": false, "least_direct_gap_eV": 3.02, "density_g_per_cm3": 4.94, "volume_Å3_per_atom": 27.43, "magnetic_order": "none", "formation_energy_with_spin_orbit_eV_per_atom": -1.118, "band_gap_with_spin_orbit_eV": 2.76, "least_direct_gap_with_spin_orbit_eV": 2.87, "dimensions_of_bonding": 3, "is_polar": false, "nearest_neighbours_Å": {"Ge–O": 1.83, "Ge–S": 2.15, "Tl–S": 2.85, "Cs–O": 3.22}, "neighbours": {"Cs": "2 O at 3.22 Å and 5 S at 3.50 to 3.73 Å", "Tl": "5 S at 2.85 to 3.35 Å", "Ge": "2 O at 1.83 Å (87° apart) and 2 S at 2.15 and 2.17 Å [GeO₂S₂ tetrahedron, angles 87 to 115°]", "O": "2 Ge at 1.83 Å (93° apart) and 2 Cs at 3.22 Å", "S1": "1 Ge at 2.17 Å, 2 Tl at 2.85 and 3.23 Å and 3 Cs (2 at 3.50 and 1 at 3.64 Å)", "S2": "1 Ge at 2.15 Å, 3 Tl (1 at 3.10 and 2 at 3.35 Å) and 2 Cs at 3.60 and 3.73 Å"}, "shortest_distances_of_other_pairs_Å": {"Ge–Ge": 2.65, "Tl–Ge": 3.51, "Tl–O": 3.67, "Cs–Tl": 3.88, "Cs–Ge": 3.92}, "lowest_mixture_of_other_formulas": [{"formula": "Cs2GeS3", "space_group": "C2/m", "share_of_atoms": 0.5, "formation_energy_eV_per_atom": -1.163, "structure_is_by_analogy": true}, {"formula": "GeO2", "space_group": "P4_2/mnm", "share_of_atoms": 0.25, "formation_energy_eV_per_atom": -1.903, "structure_is_from": "the Materials Project"}, {"formula": "Tl2S", "space_group": "P3", "share_of_atoms": 0.25, "formation_energy_eV_per_atom": -0.418, "structure_is_from": "the Materials Project"}], "energy_above_that_mixture_meV_per_atom": 21}, "structure": {"cell": {"a": 13.205, "b": 6.696, "c": 9.911, "beta": 131.3}, "sites": [["Cs", "4i", 0.2361, 0, 0.1321], ["Tl", "4i", 0.0952, 0, 0.3733], ["Ge", "4i", 0.3955, 0, 0.8247], ["O", "4g", 0, 0.3107, 0], ["S", "4i", 0.1932, 0, 0.7301], ["S", "4i", 0.4068, 0, 0.6177]], "relaxed_in": "r²SCAN+rVV10", "before_relaxation": {"source": "a calculated one from the Open Quantum Materials Database", "space_group": "P-1", "cell": {"a": 6.855, "b": 7.159, "c": 8.438, "alpha": 83.12, "beta": 66.91, "gamma": 65.3}, "sites": [["Cs", "2i", 0.0912, 0.1595, 0.1416], ["Tl", "2i", 0.2875, 0.3101, 0.6038], ["Ge", "2i", 0.4393, 0.4656, 0.1691], ["O", "2i", 0.3084, 0.5042, 0.0057], ["S", "2i", 0.2435, 0.6981, 0.3805], ["S", "2i", 0.4608, 0.8523, 0.7501]]}}, "notes_on_the_results": {"notes": ["DFT reaches this structure both by itself and after a learned potential has taken the relaxation's first steps. No distortion of lower symmetry was looked for, except any that an order of spins or orbitals brings, so the crystal may be unstable against one.", "The crystal's relaxation began in space group P-1 with 12 atoms in the primitive cell, and ended within 0.03 Å of the higher symmetry of space group C2/m.", "Through its 5 S, Tl shares edges with 3 Tl and 1 Ge, and corners with 2 Tl (Tl–S–Tl 176°) and 3 Ge. Through its 2 O and 2 S, Ge shares edges with 1 Tl and 1 Ge, and corners with 3 Tl. That count leaves out Cs.", "The formation energy is relative to bcc Cs, hcp Tl, diamond Ge, O₂ molecules and orthorhombic S₈.", "No moments survive from a start with parallel spins.", "The band gap is indirect, from the zone-boundary point k = (0.5, 0.5, 0) to a point near k = (0, 0.67, 0). The least direct gap lies at a point near k = (0.01, 0.56, −0.04). Here k is in the reciprocal axes of the conventional cell."], "on_the_method": {"known_error": "On compounds with a large volume per atom in our tests, it missed measured formation enthalpies by 0.06 eV per atom and volumes by 1.7% on average. Its competing phases and elements may have used any of our builds. Put on one zero, their energies agreed within 0.13 meV per atom in nine of ten, but about one magnetic run in fifty ended in another state."}}, "run_times": {"relaxation_and_ground_state": ["The learned potential PET-MAD, first guess at the structure, which DFT may not use (12 atoms): 11 s on 4 vCPUs (AMD EPYC).", "Our DFT code, r²SCAN+rVV10 single point, 2 runs (12 atoms, 36 k-points, spin-polarised): 8 to 16 s each on 16 vCPUs (Intel Xeon).", "Our DFT code, r²SCAN+rVV10 single point (12 atoms, 18 k-points): 11 s on 4 vCPUs (Intel Xeon).", "Our DFT code, r²SCAN+rVV10 relaxation, 4 runs (12 atoms): from 6 s (18 k-points, 6 steps) to 12 s (140 k-points, 2 steps) on 16 vCPUs, summing to 34 s.", "Our DFT code, r²SCAN+rVV10 single point with band energies, 4 runs (12 atoms, 36 k-points): from 4 s (bands at 15 k-points) to 12 s (bands at 96 k-points) on 16 vCPUs, summing to 33 s.", "Our DFT code, r²SCAN+rVV10+SOC single point with band energies, 2 runs (12 atoms, 18 k-points): 6 s (with a search for the band edges over many further k-points) and 15 s (bands at 12 k-points) on 16 vCPUs.", "Together these used 31 vCPU-minutes."]}}